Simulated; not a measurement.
{"formula": "Sr2PdO3", "space_group": "Immm", "property": "lattice thermal conductivity", "of": {"temperature_K": 300}, "method": {"name": "harmonic phonons by finite displacements in r²SCAN", "program": "Our DFT code for the forces and phonopy 4.13 for the interpolation, with our own scripts for the force constants and sums", "known_error": "In our tests of r²SCAN, 11 of 136 crystals with a measured structure had an imaginary mode, and in 7 crystals whose lowest mode was at 20i to 73i cm⁻¹, VASP's lay within 9 cm⁻¹ of it."}, "caution": "Some of these results are doubtful; see the notes after them.", "values": {"conductivity_W_per_m_K": null}, "structure": {"cell": {"a": 3.533, "b": 4, "c": 12.797}, "sites": [["Sr", "4i", 0, 0, 0.353], ["Pd", "2a", 0, 0, 0], ["O", "2d", 0.5, 0, 0.5], ["O", "4i", 0, 0, 0.1602]], "relaxed_in": "r²SCAN", "starting_structure": "a measured one from the Crystallography Open Database"}, "ground_state": {"method": "r²SCAN", "program": "our DFT code", "energy_above_hull_meV_per_atom": 0, "magnetic_order": "none"}, "notes_on_the_results": {"notes": ["No conductivity was calculated, since the Boltzmann equation needs every phonon to be real.", "There are imaginary modes at 5 of the 12 wavevectors that were calculated. The lowest calculated mode is 89i cm⁻¹ at Γ. It has 52% of its kinetic energy on O, 36% on Pd and 11% on Sr, and moves the atoms mostly along a. O moves furthest. So the crystal would distort at 0 K, unless zero-point motion prevents it. Heat can make such a structure stable, which harmonic phonons can't show.", "The remaining notes are on the crystal's structure and ground state.", "In our tests on compounds of Rh, Ir, Pd, Pt or Au with oxygen or a halogen, so narrow a gap in r²SCAN was typically 45 to 65% narrower than HSE06's, which may itself be too wide."]}, "run_times": {"this_property": ["Our DFT code, r²SCAN single point, 9 runs (6 atoms, 576 k-points): 12 to 51 s each on 4 vCPUs (AMD EPYC), summing to 4.6 min.", "Our DFT code, r²SCAN single point, 57 runs: from 13 s (12 atoms, 288 k-points) to 62 s (24 atoms, 144 k-points) on 16 vCPUs, summing to 27 min.", "Our DFT code, r²SCAN DFPT permittivity and Born charges with their ground state (6 atoms, 243 k-points, further k-points of its own for the field's response): 22 s on 16 vCPUs (AMD EPYC).", "phonopy, phonon spectrum and thermal properties from given force constants (6 atoms): 2 s on 4 vCPUs (Intel Xeon).", "phonopy, phonon density of states from given force constants (6 atoms): 2 s on 4 vCPUs (Intel Xeon).", "Together these used 7.5 vCPU-hours."]}}